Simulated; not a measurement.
{"formula": "FrGeAt3", "space_group": "R3m", "property": "relaxed structure and formation energy", "method": {"name": "r²SCAN+rVV10", "program": "our DFT code", "known_error": "On compounds with a large volume per atom in our tests, it missed measured formation enthalpies by 0.06 eV per atom and volumes by 1.7% on average."}, "notes": ["A learned potential took the relaxation's first steps, and DFT finished it. No distortion of lower symmetry was looked for, except any that an order of spins or orbitals brings, so the crystal may be unstable against one.", "The values with spin–orbit coupling rest on a further run, with no atom moved. All the others leave it out. In our tests on six compounds, our DFT code and VASP differed by 0.01 eV per atom on average in the coupling's effect on the formation energy.", "The hull is built from a list of measured and predicted phases of these elements, in the same method. Most of those were relaxed by a learned potential and then loosely by DFT, which in a few left the potential's cell as it was.", "Nearly all the compounds of At and Fr from which the hull is built are copies of like elements' compounds, so a missing competing phase is likelier than usual.", "Spin–orbit coupling, left out unless a result names it, is strong in At. In our r²SCAN tests it raised four astatides' formation energies by 0.2 eV per At atom, lowered KAtF₄'s by as much, and narrowed the astatides' gaps by up to 0.9 eV.", "Astatine and francium have no stable isotopes, so this crystal is radioactive.", "Its two gaps alone don't show whether spin–orbit coupling has inverted the bands.", "With spin–orbit coupling a gap in r²SCAN+rVV10 is usually too narrow, unless the bands are inverted, so it needn't be nearer the real one than the gap without."], "caution": "Some of these results are doubtful; see the notes after them.", "structure": {"cell": {"a": 8.539, "c": 10.837}, "sites": [["Fr", "3a", 0, 0, 0], ["Ge", "3a", 0, 0, 0.4598], ["At", "9b", 0.1678, 0.8322, 0.3323]], "relaxed_in": "r²SCAN+rVV10", "before_relaxation": {"source": "a guess, made by putting other elements into another crystal's structure, with its cell estimated from like compounds, by learned potentials and a fit to DFT's volumes", "space_group": "R3m", "cell": {"a": 8.977, "c": 11.445}, "sites": [["Fr", "3a", 0, 0, 0], ["Ge", "3a", 0, 0, 0.4502], ["At", "9b", 0.1608, 0.8392, 0.3315]]}}, "values": {"formation_energy_eV_per_atom": -0.742, "energy_above_hull_meV_per_atom": 0, "band_gap_eV": 0.69, "gap_is_direct": false, "least_direct_gap_eV": 0.7, "density_g_per_cm3": 6.74, "volume_Å3_per_atom": 45.62, "magnetic_order": "none", "formation_energy_with_spin_orbit_eV_per_atom": -0.648, "band_gap_with_spin_orbit_eV": 0.24, "least_direct_gap_with_spin_orbit_eV": 0.27, "dimensions_of_bonding": 3, "is_polar": true, "nearest_neighbours_Å": {"Ge–At": 2.84, "Fr–At": 4.27}, "neighbours": {"Fr": "12 At (6 at 4.27 and 6 at 4.37 Å) [FrAt₁₂ cuboctahedron]", "Ge": "6 At (3 at 2.84 and 3 at 3.31 Å)", "At": "2 Ge at 2.84 and 3.31 Å (167° apart) and 4 Fr (2 at 4.27 and 2 at 4.37 Å)"}, "lowest_mixture_of_other_formulas": [{"formula": "Fr4Ge3At10", "space_group": "I4/mmm", "share_of_atoms": 0.85, "formation_energy_eV_per_atom": -0.824, "structure_is_by_analogy": true}, {"formula": "GeAt2", "space_group": "P-3m1", "share_of_atoms": 0.15, "formation_energy_eV_per_atom": -0.168, "structure_is_by_analogy": true}], "energy_above_that_mixture_meV_per_atom": -16}, "notes_on_the_results": {"notes": ["With a gap as narrow as this crystal's, r²SCAN+rVV10 can put the wrong valley lowest, as it does in Ge.", "The formation energy is relative to bcc Fr (a calculated form, as the solid has never been made), diamond Ge and solid At₂ (a calculated form, as the solid has never been made).", "Another structure of this formula, one built by analogy with a form of RbGeI₃, in space group Pm-3m, lies 14 meV per atom above the crystal.", "The relaxed crystal is itself among the listed phases, one built by analogy with a form of CsGeI₃.", "No moments survive from a start with parallel spins.", "The band gap is indirect, from the zone-boundary point k = (0, 0, 1.5) to a point near k = (0.03, 0.93, 0.5). At their nearest, the two edges' k-points lie 0.05 Å⁻¹ apart. The least direct gap lies at the zone-boundary point k = (0, 0, 1.5). Here k is in the reciprocal axes of the conventional cell.", "At its size, the gap in r²SCAN+rVV10 is typically 20 to 40% too narrow, by our tests, and can be under half the real one."]}, "run_times": {"relaxation_and_ground_state": ["The learned potential PET-MAD, first guess at the structure, which DFT may not use (5 atoms): 11 s on 4 vCPUs (Intel Xeon).", "Our DFT code, r²SCAN+rVV10 single point, 2 runs (5 atoms): 16 s (54 k-points) and 49 s (50 k-points, spin-polarised) on 4 vCPUs (Intel Xeon).", "Our DFT code, r²SCAN+rVV10 relaxation, 2 runs (5 atoms): 2.9 min (108 k-points, 10 steps) and 6.6 min (50 k-points, 27 steps) on 4 vCPUs (Intel Xeon).", "Our DFT code, r²SCAN+rVV10 relaxation (5 atoms, 196 k-points, 16 steps): 4.4 min on 16 vCPUs (Intel Xeon).", "Our DFT code, r²SCAN+rVV10 single point with band energies, 5 runs (5 atoms, 108 k-points): from 21 s (bands at 17 k-points) to 48 s (bands at 69 k-points) on 4 vCPUs (Intel Xeon), summing to 2.6 min.", "Our DFT code, r²SCAN+rVV10+SOC single point with band energies (5 atoms, 54 k-points, bands at 9 k-points): 1.8 min on 4 vCPUs (Intel Xeon).", "Our DFT code, r²SCAN+rVV10+SOC single point with band energies (5 atoms, 54 k-points, with a search for the band edges over many further k-points): 3.5 min on 16 vCPUs (Intel Xeon).", "Together these used 3.1 vCPU-hours."]}}